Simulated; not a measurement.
{"formula": "YAg2Ge2", "space_group": "I4/mmm", "property": "plasma frequency and Fermi velocity", "method": {"name": "r²SCAN", "program": "The DFT code and BoltzTraP2 26.3.1", "known_error": "In our tests on 28 metals, its plasma frequencies missed the measured ones by 13% in the median and were mostly too high, most of all in the magnets Fe and FeSn, at 1.7 and 2.6 times the measured."}, "notes": ["BoltzTraP2 interpolated the bands from 187 irreducible k-points. The sums over the Fermi surface are at 300 K, without spin–orbit coupling. The plasma frequency is Drude's, unscreened. All electrons are taken to have one mean free path λ, which isn't calculated. Correlations that make electrons heavier are left out."], "values": {"plasma_frequency_eV": 4.37, "rms_fermi_velocity_1e5_m_per_s": 8.61, "resistivity_times_mean_free_path_1e-16_ohm_m2": 22.8, "lowest_plasma_frequency_eV": 3.97, "highest_plasma_frequency_eV": 4.55, "resistivity_times_mean_free_path_along_best_axis_1e-16_ohm_m2": 22.1, "resistivity_times_mean_free_path_along_worst_axis_1e-16_ohm_m2": 24.3}, "structure": {"cell": {"a": 4.191, "c": 11.169}, "sites": [["Y", "2a", 0, 0, 0], ["Ag", "4d", 0, 0.5, 0.25], ["Ge", "4e", 0, 0, 0.3927]], "relaxed_in": "r²SCAN", "starting_structure": "a calculated one from the Open Quantum Materials Database"}, "ground_state": {"method": "r²SCAN", "program": "dft", "energy_above_hull_meV_per_atom": 40, "magnetic_order": "none"}, "notes_on_the_results": {"notes": ["The plasma frequency is 4.55 eV in the ab plane and 3.97 along c, with a root mean square of 4.37. On their own k-mesh, these sums have 0.19 states per eV and atom at the Fermi level.", "The resistivity times λ is 22.1 × 10⁻¹⁶ Ω m² in the ab plane and 24.3 along c, with a harmonic mean of 22.8."]}, "run_times": {"this_property": ["r²SCAN single point with band energies, 3 runs (5 atoms, 512 k-points): from 16 s (bands at 89 k-points) to 21 s (bands at 187 k-points) on 4 vCPUs (Intel Xeon), summing to 53 s.", "BoltzTraP2, band interpolation and Boltzmann transport, 2 runs (5 atoms, 3 bands): 8 s (89 irreducible k-points) and 8 s (187 irreducible k-points) on 4 vCPUs (AMD EPYC).", "Together these used 4.6 vCPU-minutes."]}}